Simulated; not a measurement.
{"formula": "Ag2AlF5", "space_group": "Immm", "property": "phonon spectrum", "method": {"name": "harmonic phonons by finite displacements in r²SCAN", "program": "The DFT code for the forces and phonopy 4.13 for the interpolation, with our own scripts for the force constants and sums", "known_error": "In our tests of r²SCAN on insulators without moments, the highest optical frequency at Γ, without any longitudinal shift, was typically 1.3% from the measured one (91 crystals) and the entropy at 298 K 1.2% (62), with nine in ten within about 6 and 4%, but one soft polar mode was 30% too low."}, "notes": ["The force constants are from frozen waves at 12 distinct wavevectors, on a superlattice that is at least 13 Å across.", "The LO–TO splitting is from Born charges and ε∞ found by perturbation theory with r²SCAN.", "The optical frequencies at Γ are without the shift of the longitudinal modes.", "The sums over the modes are given whether or not the crystal survives to each temperature, and leave out anharmonicity and thermal expansion.", "An instability between the calculated wavevectors could be missed, as could a weak one to a uniform strain.", "The Debye temperature is that of a Debye spectrum with the same mean frequency, and can lie far from the usual one, which rests on the sound waves.", "The dispersion's lines are in the reciprocal axes of the conventional cell, and run from Γ up to the wave that doubles the primitive cell. A point with * is interpolated, which is least sure for the lowest branches, and can make a real mode imaginary. At ζ = 0 the longitudinal modes have their shift for that direction.", "Wavevectors q are in the reciprocal axes of the conventional cell.", "The remaining notes are on the crystal's structure and ground state.", "r²SCAN puts Cu's and Ag's filled d levels too high, so such a compound's gap is typically 1 to 2 eV too narrow, and can close."], "values": {"has_imaginary_modes": false, "highest_frequency_cm-1": 682, "optical_frequencies_at_gamma_cm-1": [79, 85, 96, 104, 129, 144, 155, 194, 224, 230, 239, 272, 325, 330, 368, 387, 400, 527, 569, 590, 599], "highest_longitudinal_frequency_at_gamma_cm-1": 682, "frequencies_at_zone_boundary_cm-1": {"q = (1/2, 1/2, 0)": [34, 48, 69, 82, 91, 95, 138, 140, 155, 161, 211, 263, 269, 316, 338, 339, 350, 361, 406, 407, 524, 589, 599, 605], "q = (1/2, 0, 1/2)": [38, 61, 72, 81, 86, 105, 124, 135, 146, 152, 162, 252, 291, 327, 334, 337, 349, 365, 378, 423, 533, 586, 600, 608], "q = (0, 0, 1)": [39, 39, 49, 54, 73, 107, 132, 138, 142, 163, 200, 218, 227, 230, 261, 328, 357, 372, 382, 391, 525, 569, 605, 656], "q = (0, 1/2, 1/2)": [61, 64, 71, 77, 81, 85, 113, 124, 135, 151, 222, 228, 241, 249, 267, 315, 324, 379, 398, 419, 524, 568, 595, 666]}, "dispersion_cm-1": {"(ζ, 0, 0)": {"ζ = 0": [0, 0, 0, 79, 85, 96, 104, 129, 143, 169, 194, 224, 230, 239, 272, 330, 368, 387, 400, 423, 527, 590, 599, 620], "ζ = 1/4*": [37, 58, 77, 83, 86, 91, 99, 111, 133, 187, 209, 223, 249, 285, 315, 330, 360, 379, 392, 443, 493, 587, 599, 626], "ζ = 1/2": [38, 47, 69, 91, 93, 105, 124, 126, 137, 155, 170, 253, 285, 331, 337, 340, 342, 365, 378, 422, 534, 586, 600, 606], "ζ = 3/4*": [45, 46, 67, 73, 86, 88, 109, 116, 129, 192, 206, 229, 233, 293, 300, 343, 360, 378, 385, 432, 466, 597, 610, 632], "ζ = 1": [39, 39, 49, 54, 73, 107, 132, 138, 142, 163, 200, 218, 227, 230, 261, 328, 357, 372, 382, 391, 525, 569, 605, 656]}, "(0, ζ, 0)": {"ζ = 0": [0, 0, 0, 79, 85, 96, 104, 129, 155, 179, 194, 224, 239, 246, 272, 325, 330, 385, 387, 400, 527, 569, 599, 682], "ζ = 1/4*": [21, 33, 65, 76, 93, 96, 108, 123, 127, 171, 204, 234, 242, 248, 265, 320, 329, 384, 386, 412, 526, 568, 596, 677], "ζ = 1/2": [39, 71, 76, 81, 83, 90, 116, 116, 135, 150, 222, 228, 238, 249, 267, 315, 329, 385, 386, 419, 524, 568, 604, 659], "ζ = 3/4*": [48, 50, 61, 71, 81, 106, 124, 129, 140, 147, 211, 228, 232, 244, 255, 324, 340, 383, 385, 402, 523, 568, 626, 636], "ζ = 1": [39, 39, 49, 54, 73, 107, 132, 138, 142, 163, 200, 218, 227, 230, 261, 328, 357, 372, 382, 391, 525, 569, 605, 656]}, "(0, 0, ζ)": {"ζ = 0": [0, 0, 0, 79, 85, 96, 129, 143, 144, 155, 194, 224, 230, 247, 272, 325, 330, 368, 400, 408, 527, 569, 590, 658], "ζ = 1/4*": [12, 14, 34, 78, 80, 90, 129, 145, 145, 156, 195, 223, 229, 244, 271, 326, 334, 369, 397, 407, 526, 569, 592, 658], "ζ = 1/2": [23, 26, 66, 69, 76, 76, 131, 144, 147, 159, 197, 221, 228, 238, 267, 327, 342, 370, 391, 402, 526, 569, 598, 657], "ζ = 3/4*": [33, 35, 57, 61, 74, 93, 135, 138, 146, 162, 199, 219, 228, 233, 263, 328, 352, 371, 385, 395, 525, 569, 603, 656], "ζ = 1": [39, 39, 49, 54, 73, 107, 132, 138, 142, 163, 200, 218, 227, 230, 261, 328, 357, 372, 382, 391, 525, 569, 605, 656]}}, "density_of_states": {"bin_width_cm-1": 40, "percent_of_modes": [2, 14, 13, 10, 5, 6, 7, 4, 9, 9, 5, 1, 2, 1, 5, 6, 1]}, "mean_frequency_cm-1": 269, "mean_frequency_by_element_cm-1": {"Ag": 89, "Al": 449, "F": 305}, "debye_temperature_of_the_mean_frequency_K": 516, "widest_gap_cm-1": 34, "branch_groups": [{"branches": 21, "range_cm-1": [0, 534], "kinetic_energy_percent": {"F": 64, "Ag": 29}}, {"branches": 3, "range_cm-1": [568, 682], "kinetic_energy_percent": {"F": 55, "Al": 44}}], "zero_point_energy_meV_per_atom": 50.0, "vibrational_free_energy_meV_per_atom": {"50 K": 49, "100 K": 46, "200 K": 31, "298 K": 6, "600 K": -107, "1000 K": -315}, "vibrational_entropy_J_per_K_mol_atoms": {"50 K": 3.6, "100 K": 9.6, "200 K": 19.8, "298 K": 27.6, "600 K": 43.4, "1000 K": 55.7}, "isochoric_heat_capacity_J_per_K_mol_atoms": {"50 K": 6.0, "100 K": 11.4, "200 K": 18.0, "298 K": 21.0, "600 K": 23.8, "1000 K": 24.5}, "isochoric_specific_heat_at_298_K_J_per_g_K": 0.497, "mean_on_site_force_constant_N_per_m": {"Ag": 64, "Al": 371, "F": 131}, "rms_displacement_along_one_axis_at_298_K_Å": {"Ag": 0.124, "Al": 0.091, "F": 0.129}, "rms_displacement_along_one_axis_at_0_K_Å": {"Ag": 0.046, "Al": 0.046, "F": 0.066}, "rms_displacement_by_axis_at_298_K_Å": {"Ag": {"a": 0.111, "b": 0.126, "c": 0.134}, "Al": {"a": 0.078, "b": 0.092, "c": 0.102}, "F": {"a": 0.121, "b": 0.129, "c": 0.137}}}, "structure": {"cell": {"a": 3.689, "b": 5.639, "c": 9.931}, "sites": [["Ag", "4i", 0, 0, 0.3527], ["Al", "2a", 0, 0, 0], ["F", "2b", 0, 0.5, 0.5], ["F", "8l", 0, 0.2247, 0.128]], "relaxed_in": "r²SCAN", "starting_structure": "a calculated one from the Alexandria database"}, "ground_state": {"method": "r²SCAN", "program": "dft", "energy_above_hull_meV_per_atom": 0, "magnetic_order": "none"}, "notes_on_the_results": {"notes": ["The zone's boundary is listed only where a wave doubles the cell. The softest mode there has 71% of its kinetic energy on Ag and 29% on F. F moves furthest."]}, "run_times": {"this_property": ["r²SCAN single point, 11 runs (8 atoms, 256 k-points): 20 to 29 s each on 4 vCPUs (AMD EPYC), summing to 4.0 min.", "r²SCAN single point, 71 runs: from 10 s (16 atoms, 128 k-points) to 28 s (32 atoms, 64 k-points) on 16 vCPUs (AMD EPYC), summing to 23 min.", "r²SCAN DFPT permittivity and Born charges with their ground state (8 atoms, 135 k-points, further k-points of its own for the field's response): 15 s on 16 vCPUs (AMD EPYC).", "phonopy, phonon spectrum and thermal properties from given force constants (8 atoms): 4 s on 4 vCPUs (AMD EPYC).", "phonopy, phonon density of states from given force constants (8 atoms): 3 s on 4 vCPUs (AMD EPYC).", "phonopy, phonon dispersion from given force constants (8 atoms): 1 s on 4 vCPUs (AMD EPYC).", "Together these used 6.5 vCPU-hours."]}}